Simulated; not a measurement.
{"title": "The resistivity that dilute Sn adds to W", "method": "Plane-wave PAW DFT in our DFT code, at 570 eV with a Fermi–Dirac smearing of 0.1 eV. In a small cell of 64 sites, r²SCAN relaxed each defect from one or more shaken starts with no symmetry, and the lowest end was searched for lower electronic and magnetic states in each functional but LAK, which is run without spin, and only where r²SCAN finds no moment. A moment that gains under 0.01 eV is dropped. That form, and up to two within 0.2 eV of it, were then relaxed with their symmetry held in a large cell of 216 sites at the crystal's own lattice, which chose between them. The resistivity is that of a lone defect in the infinite metal, to all orders in the large cell's self-consistent potential (on 4×4×4 k-points), and is averaged over its equivalent sites and orientations. One at.% is one defect for each 100 of the crystal's atoms. PBEsol, RPBE and LAK take the same structure, scaled to their own volume of the crystal. It's the cold, dilute limit, with no phonons, clusters or Kondo effect, and with no spin–orbit coupling unless that is named.", "our tests": "In our r²SCAN tests on about ten symmetric defects in six good metals, a denser mesh or a smearing of 0.04 eV changed the resistivity by at most 2%, and a cell of half the size by at most 4% (or 5% for one very weak scatterer). On 28 impurities' places, about twice as many fresh starts of the same kinds found nothing lower by more than about 0.01 eV, but other kinds of start often did. The functionals' spread is no bound on the error. Where H, B, C, N, O, F, P, S, Cl or Ar stands for a host atom, it was also searched from farther off that site. That found a lower form or pair at about one site in five, as their records say. Other guests had that search only in a few roomy hosts. About 600 of the searched sites also had a wider search in VASP, which led to a still lower form or pair at about 4% of them, so some of the rest probably have one too.", "lab check": "This method passed its lab check on elemental metals. The main method differed from the measured residual resistivities of 67 solutes and vacancies, in 12 elemental metals, by 30% on average, where our limit for passing is 35%. The 6 vacancies were off by a factor of 1.6 on average (5 too high), and the 12 solutes in cobalt by a factor of 1.6 on average (11 too low). The worst was a magnetic solute, too low by a factor of 4.9 in r²SCAN, but within a quarter in three other functionals. The main method differed from 6 less certain values, among them Ru's only two, by a factor of 2.3 on average. We found no measurement for Rh, Ir or a compound.", "host": {"formula": "W", "structure": "bcc", "space group": "Im-3m (229)", "a, b and c in r²SCAN, Å": [3.169, 3.169, 3.169]}, "defects": [{"defect": "Sn on the W site", "the added resistivity in the dilute limit, in µΩ·cm per at.%, as a mean over directions": {"r²SCAN": 9.45, "PBEsol": 7.96, "RPBE": 8.71, "LAK": 12.3}, "the methods' range, as % of their mean": 45, "that resistivity from the small cell, in r²SCAN": {"relaxed": 9.28, "with the host's atoms left on their sites": 9.26, "relaxed, with spin–orbit coupling": 13.7}, "the relaxed defect, in r²SCAN": {"nearest atoms' distances from it, Å (and those of their sites in the perfect crystal)": ["8 W at 2.81 (2.74)", "6 W at 3.16 (3.17)"], "largest move of a host atom, Å": 0.07, "swelling of the crystal at a fixed number of sites, Å³, from the stress": 3.6, "Bader charge, e": -0.03}, "search": {"starts": 1}, "doubts": ["Some of these results are doubtful; see the notes after them."], "notes_on_the_results": {"doubts": ["Spin–orbit coupling, which these values lack, raises the small cell's by 48%."]}}], "series": ["The resistivity of Sn in place of an atom in conductors for wiring", "The resistivity of foreign atoms on the W site of W"], "structures, in r²SCAN": {"crystal": {"primitive vectors, Å": [[-1.5845, 1.5845, 1.5845], [1.5845, -1.5845, 1.5845], [1.5845, 1.5845, -1.5845]], "atoms, Å": ["W 0 0 0"], "supercell, in primitive vectors": [[6, 0, 0], [0, 6, 0], [0, 0, 6]]}, "Sn on the W site": {"place in the crystal, Å": [0.0, 0.0, 0.0], "nearest atoms, from there": ["Sn 0 0 0", "W 1.623 1.623 -1.623", "W -1.623 -1.623 1.623", "W 1.623 -1.623 1.623", "W -1.623 1.623 -1.623", "W -1.623 1.623 1.623", "W 1.623 1.623 1.623", "W 1.623 -1.623 -1.623", "W -1.623 -1.623 -1.623", "W 3.156 0 0", "W -3.156 0 0", "W 0 3.156 0", "W 0 0 3.156", "W 0 -3.156 0", "W 0 0 -3.156", "W 0 -3.178 3.178", "W 0 3.178 -3.178", "W -3.178 0 3.178", "W 3.178 3.178 0", "W 3.178 0 3.178", "W -3.178 3.178 0", "W 0 3.178 3.178", "W 0 -3.178 -3.178", "W 3.178 0 -3.178", "W 3.178 -3.178 0", "W -3.178 0 -3.178", "W -3.178 -3.178 0"]}}, "run_times": ["r²SCAN relaxation of the perfect crystal in our DFT code (1 atoms): 5 s on 8 vCPUs (AMD EPYC).", "r²SCAN relaxations from several starts, without symmetry, in our DFT code (64 atoms): 769 s on 16 vCPUs (Intel Xeon).", "r²SCAN search for lower electronic states in our DFT code (64 atoms): 1,162 s on 16 vCPUs (AMD EPYC 9755).", "PBEsol stresses of the perfect crystal, for its volume, in our DFT code (1 atoms): 7 s on 8 vCPUs (AMD EPYC).", "PBEsol search for lower electronic states in our DFT code (64 atoms): 311 s on 16 vCPUs (Intel Xeon Platinum 8488C).", "RPBE stresses of the perfect crystal, for its volume, in our DFT code (1 atoms): 7 s on 8 vCPUs (AMD EPYC).", "RPBE search for lower electronic states in our DFT code (64 atoms): 223 s on 16 vCPUs (Intel Xeon 6975P-C).", "r²SCAN relaxation in our DFT code (216 atoms): 319 s on 16 vCPUs (AMD EPYC 9755).", "r²SCAN residual resistivity in our DFT code, 3 runs (64 to 216 atoms): 38 to 626 s each on 16 vCPUs (AMD EPYC, Intel Xeon).", "PBEsol residual resistivity in our DFT code (216 atoms): 250 s on 16 vCPUs (AMD EPYC).", "RPBE residual resistivity in our DFT code (216 atoms): 307 s on 16 vCPUs (AMD EPYC).", "LAK stresses of the perfect crystal, for its volume, in our DFT code (1 atoms): 7 s on 8 vCPUs (AMD EPYC).", "LAK residual resistivity in our DFT code, in which at least one calculation stopped for want of memory: 182 s on 16 vCPUs (AMD EPYC).", "LAK residual resistivity in our DFT code (216 atoms): 32 s on one H100.", "r²SCAN+SOC residual resistivity in our DFT code (64 atoms): 547 s on 16 vCPUs (AMD EPYC 9755).", "r²SCAN single point on the perfect supercell in our DFT code, 2 runs (64 to 216 atoms): 17 to 57 s each on 16 vCPUs (AMD EPYC).", "PBEsol single point on the perfect supercell in our DFT code (216 atoms): 54 s on 16 vCPUs (AMD EPYC).", "RPBE single point on the perfect supercell in our DFT code (216 atoms): 72 s on 16 vCPUs (AMD EPYC).", "r²SCAN stresses of the perfect crystal, for its volume, in our DFT code (1 atoms): 6 s on 8 vCPUs (AMD EPYC)."]}